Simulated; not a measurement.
{"formula": "SrAu2(SO4)4", "space_group": "C2/c", "property": "surface energy and band edges", "of": {"face": "(1 1 1)", "terminations": ["half a plane of O, with half a plane of O at 0.75 Å, half a plane of O at 1.13 Å, O at 1.29 Å, S at 1.42 Å, O at 1.67 Å, half a plane of O at 1.84 Å, SO at 2.02 Å, 2 O at 2.16 Å, SO at 2.30 Å, O at 2.55 Å and SO at 2.67 Å beneath it as cut", "half a plane of O, with half a plane of O at 0.75 Å, Au at 0.93 Å, half a plane of O at 1.13 Å, O at 1.29 Å, S at 1.42 Å, O at 1.67 Å, half a plane of O at 1.84 Å and SO at 2.02 Å beneath it as cut"]}, "method": {"name": "r²SCAN on a slab", "program": "dft"}, "notes": ["The cut isn't flat, but goes round some atoms.", "The cut breaks 4.2 Sr–O (2.48 to 2.66 Å) and 1.4 Au–O (2.00 to 2.01 Å) bonds per nm², for the two new faces together.", "The slab's two sides differ, so its energy and stress are their means, and any pair of numbers is in the order of the terminations.", "The slab is bare and stoichiometric. A learned potential (PET-OMat) chose its cut.", "The values leave out spin–orbit coupling.", "The remaining notes are on the crystal's structure and ground state.", "In our tests on compounds of Rh, Ir, Pd, Pt or Au with oxygen or a halogen, the gap in r²SCAN was typically 30 to 50% narrower than HSE06's, which may itself be too wide."], "caution": "Some of these results are doubtful; see the notes after them.", "structure": {"cell": {"a": 9.8, "b": 15.754, "c": 10.566, "beta": 115.29}, "sites": [["Sr", "4e", 0, 0.371, 0.25], ["Au", "4a", 0, 0, 0], ["Au", "4c", 0.25, 0.25, 0], ["S", "8f", 0.0672, 0.1948, 0.5337], ["S", "8f", 0.2056, 0.4436, 1.005], ["O", "8f", 0.0068, 0.1186, 0.4348], ["O", "8f", 0.0365, 0.2116, 0.8944], ["O", "8f", 0.0584, 0.2643, 0.4418], ["O", "8f", 0.1267, 0.0386, 0.9037], ["O", "8f", 0.1404, 0.428, 0.1013], ["O", "8f", 0.1439, 0.4886, 0.4053], ["O", "8f", 0.1928, 0.3653, 0.9143], ["O", "8f", 0.2119, 0.1768, 0.6465]], "relaxed_in": "r²SCAN", "starting_structure": "a calculated one from the Materials Project", "slab": {"atoms": 184, "thickness_A": 20.6, "surface_cell": {"a": 9.28, "b": 15.55, "gamma": 83.7}}}, "values": {"mean_surface_energy_J_per_m2": null, "ionisation_energy_eV": null, "electron_affinity_eV": null}, "ground_state": {"method": "r²SCAN", "program": "dft", "energy_above_hull_meV_per_atom": 0, "magnetic_order": "none"}, "notes_on_the_results": {"notes": ["As cut, the slab has an electric field inside, from a polar cut or from charge that passes between its sides, and it wasn't relaxed. Another termination of this face needn't have one. Such a field tilts a slab's levels, and makes its energy depend on its thickness. So its figures are unreliable, and none is given as a value."], "on_the_method": {"known_error": "None applies, since it gives no value."}}, "run_times": {"this_property": ["The learned potential PET-OMat, first guess at the structure, which DFT may not use (46 atoms): 22 s on 4 vCPUs (AMD EPYC).", "The learned potential PET-OMat, screening and relaxations of candidate slabs, 8 runs: from 8 s (at most 128 atoms) to 15 min (at most 200 atoms, 8 faces) on 16 vCPUs, summing to 51 min.", "r²SCAN single point, 28 runs: from 15 s (46 atoms, 3×3×3 k-mesh) to 12 min (184 atoms, 24 k-points, cell with vacuum) on 16 vCPUs (AMD EPYC), summing to 95 min.", "r²SCAN single point (230 atoms, 24 k-points, cell with vacuum): 8.7 min on 32 vCPUs (AMD EPYC).", "r²SCAN relaxation in a fixed cell, 2 runs (cell with vacuum): 3.2 min (92 atoms, 4 k-points, 11 steps) and 13 min (138 atoms, 6 k-points, 23 steps) on 16 vCPUs (AMD EPYC).", "r²SCAN single point with band energies, 3 runs: from 12 s (46 atoms, 20 k-points, bands at 1 k-point) to 6.4 min (138 atoms, 9 k-points, bands at 14 k-points, cell with vacuum) on 16 vCPUs (AMD EPYC), summing to 6.8 min.", "HSE06 single point with band energies (46 atoms, 20 k-points, bands at 1 k-point): 35 s on 32 vCPUs (AMD EPYC).", "Together these used 50 vCPU-hours.", "These runs were for 7 cuts of its faces together."]}}